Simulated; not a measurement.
{"material": "amorphous SiO₂/largely crystalline HfO₂ with an oxide layer of 50% La and 50% Pm", "family": "dipole layers between amorphous silica and largely crystalline hafnia", "design": {"dopant": "La", "codopant": "Pm", "share": 50}, "added_cations_1e14_per_cm2": {"La": 3.63, "Pm": 3.63}, "method": "Learned potentials made this structure. NEP89 quenched the two films, and PET-MAD relaxed them, and then, with every mass set to 25 u, melted the middle of the stack at 5000 K, held it at 3200 K for 4.5 ps, cooled it to 1400 K in 9 ps and then to 100 K, and relaxed it. r²SCAN in our DFT code at 500 eV (PAW, Γ point, dipole correction) then relaxed it for up to 12 steps, towards 0.12 eV/Å. Atoms tagged 0 stayed where the potentials put them, and those tagged 2 moved as one body. The undoped stacks' and crystalline oxides' values were calculated beforehand in our DFT code, with the same PAW files. A threshold shift is the vacuum step of a blank, which is the same stack with a layer of HfO₂, less this stack's. The learned potential is poor for open 4f shells, so it melted La in place of Pm, and only the DFT relaxation tells the two apart. There Pm is trivalent, with its 4f electrons held in the core, so their levels are left out of the gap.", "check_against_measurements": "This method missed its check: for six elements, differences between mean shifts were 0.32 V off, where 0.25 was allowed and predicting no change gives 0.44. That supports a large change's direction, and not its size. The other quantities are unchecked. No measured shift was compared for Pm.", "limits": "There is no silicon channel, gate metal or fixed charge, and the layer was put at the interface by hand. The potentials have no explicit long-range electrostatics. PET-MAD's energies favour large dipoles more than r²SCAN's do, so it probably exaggerates differences between layers. The slab's free faces can set its gap. The melt's height is fixed by an assumed volume for each oxide, which the added thickness mostly repeats.", "note": "This is one small glass. Its step scatters from glass to glass by 0.6 to 1.2 V, depending on the layer, so only the mean of many is a prediction. A state's shares are as our DFT code divides it among the atoms, and another division would give other shares.", "caution": "Some of these results are doubtful; see the notes after them.", "zero_of_the_shifts": "The blank only adds HfO₂ to HfO₂, which should shift nothing, yet its vacuum step lies 0.26 ± 0.05 V from that of the stack with no layer, for an unknown cause. So the zero of these shifts is unsure by about that much, and those from the blank were mostly more negative than the measured ones.", "threshold_shift_of_all_cells_V": {"mean": -0.675, "standard_error": 0.064, "cells": 128, "mean_from_the_stack_with_no_layer": -0.411}, "r2SCAN": {"vacuum_step_hafnia_less_silica_eV": -0.292, "slab_gap_eV": 4.05, "highest_filled_state_shares": {"O": 0.95, "Si": 0.0, "Hf": 0.02, "Pm": 0.01, "La": 0.01}, "lowest_empty_state_shares": {"O": 0.67, "Si": 0.23, "Hf": 0.02, "Pm": 0.02, "La": 0.06}, "threshold_shift_V": -0.724, "largest_force_left_eV_per_angstrom": 0.093, "dopants": {"La": {"effective_coordination_number": 5.3, "oxygen_bond_angstrom": 2.395, "share_of_its_oxygens_on_Si": 0.3, "share_of_its_oxygens_on_Hf": 0.7}, "Pm": {"effective_coordination_number": 5.04, "oxygen_bond_angstrom": 2.375, "share_of_its_oxygens_on_Si": 0.41, "share_of_its_oxygens_on_Hf": 0.53}}, "Si_O_Si_bridges": 43, "oxygens_on_one_Si": 10, "O_O_bonds": 0}, "structure_from_the_learned_potentials": {"cell_angstrom": [10.5, 10.5, 30.0], "elements": "O Si O O O Si Si Si Si O O Si O O O O Si O O O O O O Si O Si O O O O O Si O O O O Si O O Si O O Si O Si Si O O O Si Si Si Si O Si Si O Si O O O Si Si O O O O O O O O O O Hf O O O Hf Hf Hf O O O Hf O O O O Hf Hf Hf Hf O Hf Hf O O O O O Hf Hf O O O Hf Hf Hf O O O O O O O Hf O O O O O O O Hf O O Hf Hf Hf O O Hf O O O O Hf O O O O O O Hf O Pm O La La O Pm Pm O O O O O La O O Pm La O O", "tags": "10011101111111000001100011010111011110101011100001010001110100000111000122221112212121111111212211222121222122221112111221121212211122112211221211111111111111111111", "positions_angstrom": [[0.46, 2.55, 13.029], [4.524, 10.298, 6.133], [1.972, 4.996, 6.679], [0.783, 8.064, 10.978], [1.75, 4.453, 12.513], [4.616, 3.799, 12.553], [3.104, 3.962, 7.25], [1.879, 8.43, 15.237], [6.707, 0.088, 10.664], [2.206, 2.083, 11.099], [6.208, 9.034, 14.61], [1.905, 8.396, 12.159], [2.99, 10.453, 9.868], [6.235, 3.631, 12.67], [4.598, 0.019, 7.771], [3.506, 0.895, 5.47], [0.924, 6.164, 7.145], [7.426, 4.479, 6.527], [9.435, 8.549, 8.843], [10.1, 4.862, 14.176], [6.603, 1.727, 10.803], [1.912, 10.171, 7.075], [0.801, 6.593, 8.714], [9.848, 1.529, 6.478], [1.363, 8.104, 13.668], [6.765, 8.728, 13.163], [3.828, 8.836, 5.909], [0.199, 3.797, 10.491], [4.62, 3.964, 6.583], [8.268, 3.984, 11.353], [4.891, 6.094, 10.354], [10.358, 7.443, 9.751], [3.237, 8.404, 8.428], [4.403, 3.651, 10.921], [3.947, 2.811, 13.609], [5.928, 7.47, 12.421], [1.855, 0.494, 10.884], [7.57, 10.186, 7.727], [8.105, 1.882, 13.016], [2.565, 8.672, 6.954], [0.269, 0.409, 10.758], [9.697, 3.078, 6.884], [7.325, 2.726, 11.904], [6.731, 10.047, 12.187], [4.612, 6.674, 11.871], [2.15, 1.126, 6.353], [9.974, 0.565, 7.791], [9.91, 5.659, 6.761], [6.497, 2.114, 7.114], [4.7, 4.616, 9.645], [7.138, 0.727, 6.543], [1.169, 3.181, 11.638], [8.919, 4.444, 7.232], [8.658, 4.427, 8.851], [4.135, 9.626, 9.056], [9.313, 4.631, 10.291], [5.51, 9.696, 9.96], [0.908, 3.965, 13.884], [6.092, 4.233, 8.729], [2.137, 10.027, 12.229], [2.488, 2.455, 7.249], [8.942, 10.105, 8.609], [6.124, 3.7, 7.185], [1.508, 7.546, 6.471], [8.492, 1.073, 5.698], [8.328, 8.294, 13.169], [8.234, 10.417, 10.085], [9.46, 6.262, 10.51], [3.309, 4.565, 8.715], [6.03, 0.002, 5.597], [0.724, 1.404, 5.621], [4.395, 5.414, 12.896], [3.544, 2.699, 22.712], [5.294, 3.816, 22.993], [0.047, 5.226, 22.511], [5.287, 5.187, 24.462], [10.236, 6.799, 18.622], [7.007, 5.372, 17.007], [6.898, 5.731, 20.438], [7.047, 1.233, 24.103], [7.045, 10.476, 22.521], [8.477, 6.444, 15.983], [1.793, 10.436, 24.475], [5.465, 2.935, 19.118], [7.041, 7.95, 22.704], [5.346, 9.315, 20.934], [1.772, 9.186, 20.802], [10.31, 9.584, 18.636], [0.224, 0.007, 20.432], [3.614, 10.197, 20.302], [8.786, 3.028, 18.92], [10.344, 0.432, 16.896], [3.532, 5.227, 22.511], [1.604, 2.695, 19.158], [8.798, 3.814, 22.996], [8.791, 5.189, 24.463], [0.173, 4.172, 18.731], [7.053, 4.358, 18.969], [8.799, 10.437, 24.473], [5.294, 10.437, 24.476], [5.292, 9.067, 23.003], [10.499, 5.501, 20.4], [3.541, 10.475, 22.519], [3.464, 3.437, 18.972], [0.046, 2.7, 22.714], [3.538, 6.478, 24.097], [1.795, 3.817, 23.0], [6.853, 0.037, 20.298], [0.046, 10.477, 22.515], [0.04, 7.951, 22.707], [5.298, 2.38, 24.522], [1.787, 7.63, 24.526], [6.905, 4.477, 15.105], [3.136, 5.902, 18.297], [2.082, 1.082, 20.21], [3.546, 1.23, 24.103], [4.995, 1.028, 19.666], [7.31, 6.815, 18.583], [5.277, 3.987, 20.834], [1.797, 2.379, 24.53], [5.292, 7.627, 24.524], [5.09, 6.475, 20.359], [7.217, 9.492, 18.652], [7.039, 6.48, 24.092], [1.784, 6.49, 20.453], [7.037, 5.226, 22.507], [3.449, 5.307, 20.253], [8.792, 9.068, 22.999], [0.046, 1.228, 24.103], [10.225, 1.78, 19.72], [8.912, 4.113, 20.795], [8.727, 8.103, 19.17], [7.048, 2.701, 22.709], [8.788, 7.63, 24.523], [8.745, 6.79, 20.728], [1.687, 3.968, 20.848], [1.79, 9.068, 23.0], [3.54, 7.95, 22.712], [5.451, 6.608, 16.453], [1.734, 3.863, 15.259], [1.791, 5.188, 24.473], [8.796, 2.38, 24.529], [8.788, 9.555, 20.795], [0.04, 6.482, 24.096], [1.414, 1.613, 17.293], [8.018, 5.867, 13.769], [5.328, 0.939, 16.085], [10.42, 5.412, 16.578], [3.37, 1.278, 15.304], [9.583, 0.748, 15.077], [9.585, 0.082, 12.88], [7.427, 2.202, 15.587], [5.499, 3.69, 17.19], [3.298, 7.629, 11.84], [3.652, 9.327, 18.52], [2.024, 6.984, 15.988], [3.223, 9.347, 15.31], [1.896, 7.86, 18.468], [0.74, 9.225, 16.084], [8.622, 3.946, 17.061], [5.474, 9.001, 16.782], [3.765, 5.143, 16.237], [8.722, 1.441, 17.498], [7.275, 1.922, 19.748]]}, "structure_after_r2SCAN": {"cell_angstrom": [10.5, 10.5, 30.0], "elements": "O Si O O O Si Si Si Si O O Si O O O O Si O O O O O O Si O Si O O O O O Si O O O O Si O O Si O O Si O Si Si O O O Si Si Si Si O Si Si O Si O O O Si Si O O O O O O O O O O Hf O O O Hf Hf Hf O O O Hf O O O O Hf Hf Hf Hf O Hf Hf O O O O O Hf Hf O O O Hf Hf Hf O O O O O O O Hf O O O O O O O Hf O O Hf Hf Hf O O Hf O O O O Hf O O O O O O Hf O Pm O La La O Pm Pm O O O O O La O O Pm La O O", "tags": "10011101111111000001100011010111011110101011100001010001110100000111000122221112212121111111212211222121222122221112111221121212211122112211221211111111111111111111", "positions_angstrom": [[0.453, 2.686, 12.714], [4.524, 10.298, 6.133], [1.972, 4.996, 6.679], [0.84, 8.116, 10.856], [1.914, 4.484, 12.211], [4.64, 3.907, 12.46], [3.104, 3.962, 7.25], [2.171, 8.362, 14.914], [6.671, 0.147, 10.608], [2.239, 2.073, 10.879], [6.605, 8.894, 14.484], [1.99, 8.443, 11.983], [2.99, 10.444, 9.814], [6.27, 3.85, 12.316], [4.598, 0.019, 7.771], [3.506, 0.895, 5.47], [0.924, 6.164, 7.145], [7.426, 4.479, 6.527], [9.435, 8.549, 8.843], [10.201, 5.094, 13.646], [6.611, 1.791, 10.654], [1.912, 10.171, 7.075], [0.801, 6.593, 8.714], [9.848, 1.529, 6.478], [1.507, 7.994, 13.441], [6.902, 8.745, 12.959], [3.828, 8.836, 5.909], [0.332, 3.866, 10.2], [4.62, 3.964, 6.583], [8.464, 3.946, 11.322], [4.95, 6.11, 10.264], [10.365, 7.459, 9.728], [3.237, 8.404, 8.428], [4.305, 3.676, 10.865], [4.1, 2.936, 13.598], [6.036, 7.486, 12.26], [1.828, 0.505, 10.765], [7.57, 10.186, 7.727], [8.012, 1.885, 12.887], [2.565, 8.672, 6.954], [0.259, 0.403, 10.546], [9.697, 3.078, 6.884], [7.341, 2.797, 11.761], [6.637, 10.146, 12.144], [4.675, 6.749, 11.749], [2.15, 1.126, 6.353], [9.974, 0.565, 7.791], [9.91, 5.659, 6.761], [6.497, 2.114, 7.114], [4.7, 4.626, 9.619], [7.138, 0.727, 6.543], [1.268, 3.236, 11.363], [8.919, 4.444, 7.232], [8.658, 4.427, 8.851], [4.135, 9.626, 9.056], [9.415, 4.649, 10.225], [5.519, 9.697, 9.922], [0.947, 4.092, 13.523], [6.092, 4.233, 8.729], [2.088, 10.084, 12.133], [2.488, 2.455, 7.249], [8.942, 10.105, 8.609], [6.124, 3.7, 7.185], [1.508, 7.546, 6.471], [8.492, 1.073, 5.698], [8.46, 8.405, 12.669], [8.217, 10.424, 10.08], [9.496, 6.272, 10.508], [3.309, 4.565, 8.715], [6.03, 0.002, 5.597], [0.724, 1.404, 5.621], [4.383, 5.524, 12.796], [3.651, 2.714, 22.158], [5.401, 3.83, 22.439], [0.154, 5.241, 21.957], [5.394, 5.201, 23.908], [10.343, 6.845, 18.13], [7.132, 5.366, 16.462], [7.005, 5.769, 19.906], [7.154, 1.248, 23.549], [7.151, 10.491, 21.967], [8.541, 6.532, 15.488], [1.9, 10.451, 23.921], [5.593, 2.939, 18.571], [7.148, 7.965, 22.15], [5.46, 9.344, 20.384], [1.889, 9.221, 20.246], [10.403, 9.608, 18.116], [0.342, 0.049, 19.896], [3.74, 10.242, 19.763], [8.914, 3.065, 18.395], [10.506, 0.449, 16.432], [3.639, 5.241, 21.958], [1.74, 2.734, 18.62], [8.904, 3.829, 22.442], [8.898, 5.204, 23.909], [0.31, 4.218, 18.209], [7.141, 4.404, 18.436], [8.906, 10.452, 23.919], [5.401, 10.452, 23.922], [5.398, 9.082, 22.449], [10.608, 5.538, 19.868], [3.648, 10.49, 21.965], [3.592, 3.479, 18.284], [0.153, 2.714, 22.16], [3.644, 6.492, 23.543], [1.901, 3.832, 22.446], [6.963, 0.076, 19.77], [0.153, 10.492, 21.961], [0.147, 7.966, 22.153], [5.405, 2.394, 23.969], [1.893, 7.645, 23.972], [7.133, 4.46, 14.61], [3.368, 6.013, 17.877], [2.201, 1.112, 19.66], [3.652, 1.245, 23.549], [5.108, 1.084, 19.19], [7.374, 6.89, 18.04], [5.35, 3.998, 20.275], [1.904, 2.394, 23.976], [5.399, 7.642, 23.971], [5.22, 6.521, 19.921], [7.321, 9.531, 18.13], [7.146, 6.495, 23.538], [1.884, 6.493, 19.971], [7.144, 5.24, 21.953], [3.589, 5.335, 19.751], [8.899, 9.082, 22.445], [0.153, 1.243, 23.549], [10.359, 1.814, 19.179], [9.02, 4.139, 20.255], [8.823, 8.134, 18.655], [7.155, 2.715, 22.155], [8.894, 7.644, 23.97], [8.842, 6.823, 20.204], [1.852, 3.968, 20.302], [1.897, 9.082, 22.446], [3.646, 7.965, 22.159], [5.512, 6.486, 15.972], [1.671, 4.012, 14.937], [1.898, 5.202, 23.92], [8.902, 2.395, 23.976], [8.895, 9.585, 20.259], [0.147, 6.496, 23.543], [1.577, 1.651, 16.785], [8.144, 5.944, 13.342], [5.546, 0.774, 15.791], [10.506, 5.511, 16.099], [3.572, 0.994, 15.102], [9.748, 0.557, 14.636], [9.486, 0.088, 12.523], [7.456, 2.204, 15.268], [5.732, 3.537, 16.607], [3.43, 7.79, 11.604], [3.811, 9.383, 17.974], [2.128, 6.935, 15.689], [3.622, 9.077, 14.85], [2.026, 7.899, 18.038], [1.234, 9.385, 15.752], [8.756, 3.973, 16.561], [5.676, 8.782, 16.507], [3.834, 4.997, 15.867], [8.879, 1.488, 16.986], [7.396, 1.951, 19.197]]}, "notes_on_the_results": {"known_limit": "Where our DFT code holds a lanthanide's 4f shell in the core, it uses pslibrary's PAW files with an added f projector. That projector was set by agreement with VASP, so a repeat in VASP isn't wholly independent. "}, "run_times": ["melt and quench of 2 cells with the learned potential PET-MAD, 64 runs (164 atoms): 2,078 to 4,706 s each on 4 vCPUs (AMD EPYC, Intel Xeon).", "r²SCAN relaxation in our DFT code, 128 runs (164 atoms): 149 to 1,070 s each on 16 vCPUs (AMD EPYC, Intel Xeon).", "HSE06 single point in our DFT code, 4 runs (164 atoms): 526 to 915 s each on 16 vCPUs (AMD EPYC, Intel Xeon)."]}